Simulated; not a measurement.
{"fragment": "Ta(HBr)(NH2)", "formula": "TaH3NBr", "face": "ε-TaN(10-11)", "about": "Part of a network of reactions for the thermal atomic layer deposition of TaN on itself. The slab was cut from the crystal at rev-vdW-DF2's lattice (a = 5.210, c = 2.913 Å), and is 9.2 Å thick, with its lowest 58% of atoms held and N outermost. In rev-vdW-DF2 it had the lowest surface energy of 12 endings with the film's own formula, of 4 low-index faces that aren't polar, each in its smallest cell. In rev-vdW-DF2's tests of this slab with Cl, CO and an adatom, a finer k-mesh than the energies' moved an energy of adsorption by up to 0.02 eV (0.7%), a wider cell (where the site was the same) by 0.006 eV (0.3%), and more held layers by 0.03 eV (1.1%), where the percentages are of those energies' mean size. Vibrations are taken on a rigid slab, so by the reduced mass the stretch of a bond to one of its N, other than H's, can be a quarter or more too low. The film is taken to be this form of the crystal, though it may grow in another, or be amorphous.", "method": "Plane-wave PAW DFT. rev-vdW-DF2 made the structures and vibrations, from starts that learned potentials proposed, and r²SCAN+rVV10, optB88-vdW and RPBE are single points on those structures. optB88-vdW is close kin to rev-vdW-DF2, so their agreement shows little, and RPBE has no dispersion, so it binds large fragments too weakly. A star marks what is adsorbed. Each fragment is alone in its cell on a clean face, where a film that grows is crowded and rough. Energies are electronic, with no zero-point energy unless they say so. The slab is Ta48N48, with its lowest 56 atoms held, in a cell of 1.12 nm² by 27.5 Å, with a dipole correction. Its k-mesh is 2×2 shifted for structures and 3×3 shifted for energies, which are extrapolated from a Gaussian smearing of 0.2 eV. Each energy had a search for lower electronic states. rev-vdW-DF2's also tested for a magnet, and the other methods have spin only where it found one. Free molecules and solids were relaxed in rev-vdW-DF2 too, in cells and meshes of their own, and each method has one cutoff for them and the slab. Atoms count as bonded within 1.22 times the sum of their covalent radii plus 0.1 Å, and hollows of different stacking aren't told apart. Wavenumbers are with the slab held still, so by the reduced mass the stretch of a bond to one of its atoms is too low, by up to about half where that atom is much the lighter.", "search": "The learned potential PET-MAD relaxed 112 starts, which were made by docking it at random sites. It then tried 64 changes to the lowest. Another learned potential relaxed 144 more starts. DFT relaxed 5 of the proposed structures.", "known_errors": ["Against 9 binding energies of H, O and small molecules on Ru, Rh and Ir, derived from measurements, the mean absolute error was 0.33 eV (29% of the mean size) in rev-vdW-DF2, 0.49 (43%) in r²SCAN+rVV10, 0.33 (29%) in optB88-vdW and 0.29 (25%) in RPBE. In rev-vdW-DF2, all of them were too strong. RPBE's error is mostly that of NH₃ and two alkanes, which it binds too weakly or not at all. In rev-vdW-DF2, 7 differences between them of over 0.2 eV (0.61 on average) were 25% off, and 100% had the right sign. So rev-vdW-DF2 missed our pass mark (0.2 eV and 25%, with differences under 50% off and 85% right in sign). Trends between faces are barely tested. No measured case had a halogen, a precursor or a large ligand, or was on Mo or a compound.", "In all 26 whole reactions that were checked against tabulated enthalpies (of metal halides, carbonyls and RuO₄), all four methods put the way from the gaseous precursor to the film too far uphill, by a mean 1.6 to 1.9 eV a molecule (47% to 57% of the mean size). Their spread doesn't show this error, and how it's shared among the steps is unknown.", "A random 75 early fragments were searched again, about three times as hard and from another seed. In rev-vdW-DF2 that found a state over 0.1 eV lower (3% of a mean formation energy) in 6 of them, by at most 0.8 eV. The larger ones among them had had about 50 to 65 starts on PET-MAD, where later ones have 112."], "first_starts_that_became_something_else_on_PET-MAD": {"Ta(NH2)Br* + H*": 62, "TaH(NH2)Br*": 16, "Ta(NH2)* + Br* + H*": 6, "Ta(NH3)Br*": 4, "others": 6}, "formation_energy_eV": {"reaction": "Ta(solid) + HBr(g) + NH3(g) → Ta(HBr)(NH2)* + 0.5 H2(g)", "rev-vdW-DF2": -1.27, "r²SCAN+rVV10": -1.34, "optB88-vdW": -1.38, "RPBE": -0.33, "range": "1.05 eV, 97% of their mean size (0.11 eV without RPBE)", "signs": "agree"}, "in_rev-vdW-DF2": {"bonded": "Ta to 2 N and 4 Ta; N to 1 Ta", "bonds_to_the_slab_Å": {"Ta1–N(s)": [1.99, 2.08], "Ta1–Ta(s)": [2.82, 2.83, 3.15, 3.17], "N4–Ta(s)": [2.41]}, "own_bonds_Å": {"Ta1–Br2": 2.69, "Br2–H3": 1.51, "Ta1–N4": 2.09, "N4–H5": 1.02, "N4–H6": 1.02}, "bader_charge_e": 0.68, "bader_charges_e": {"Ta1": 1.38, "Br2": -0.2, "H3": 0.05, "N4": -1.3, "H5": 0.38, "H6": 0.37}, "work_function_eV": {"clean": 4.28, "with_it": 3.44}, "d_band_centre_of_the_bonded_atoms_when_clean_eV": 0.95, "largest_move_of_a_slab_atom_Å": 0.2, "wavenumbers_cm-1": "29 30 87 133 141 182 196 246 271 489 523 571 657 696 1481 1833 3350 3431", "poses_and_their_eV_above_it_on_the_structures_mesh": [["Ta to 2 N and 4 Ta; N to 1 Ta", 0.0], ["Ta to 2 N and 4 Ta; N to 1 Ta", 0.15], ["Ta to 1 N and 4 Ta; N to 1 Ta", 0.31], ["Ta to 2 N and 4 Ta; Br to 1 Ta", 0.33]], "structure_Å": "Ta1 0.00 0.00 0.94; Br2 1.15 -1.63 2.75; H3 0.55 -1.58 4.13; N4 0.26 1.97 1.58; H5 -0.48 2.57 1.95; H6 1.16 2.28 1.97; Ta(s) -1.74 0.08 -1.28; Ta(s) 0.25 2.66 -0.73; Ta(s) 0.26 -2.60 -0.87; N(s) 0.33 0.59 -0.94; Ta(s) 2.43 -0.04 -0.51; N(s) -1.22 -1.50 0.16"}, "run_times": ["a search for a fragment's poses with the learned potential PET-MAD (102 atoms): 1,066 s on 16 vCPUs (Intel Xeon).", "relaxations with a learned potential, and not DFT (102 atoms): 28 s on one shared H100.", "rev-vdW-DF2 relaxation of a slab, 6 runs (96 to 102 atoms): 72 to 912 s each on 16 vCPUs (AMD EPYC, Intel Xeon).", "rev-vdW-DF2 single point on a slab, with a search for lower electronic states, 3 runs (96 to 102 atoms): 88 to 1,096 s each on 16 vCPUs (AMD EPYC, Intel Xeon).", "r²SCAN+rVV10 single point on a slab, with a search for lower electronic states, 2 runs (96 to 102 atoms): 280 to 361 s each on 16 vCPUs (AMD EPYC).", "optB88-vdW single point on a slab, with a search for lower electronic states, 2 runs (96 to 102 atoms): 127 to 133 s each on 16 vCPUs (Intel Xeon).", "RPBE single point on a slab, with a search for lower electronic states, 2 runs (96 to 102 atoms): 103 to 106 s each on 16 vCPUs (AMD EPYC, Intel Xeon).", "rev-vdW-DF2 force constants of an adsorbate by finite differences in the DFT code (102 atoms): 1,208 s on 16 vCPUs (AMD EPYC)."]}